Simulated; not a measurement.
{"series": "Core levels after a step on bare Cu(111): MoL₆ dissociates at its bond to L", "what_changes": "the ligand L", "about": "These values are gathered from the members' own records, and the series may have further members that aren't given here. A pair of members is compared in the methods that have both. The methods disagree on it if two put it in opposite orders, each by more than any stated margin, and it's otherwise too close to tell if one is within that margin. Signs are counted likewise. A percentage is null where the mean size is within the margin. Agreement between methods doesn't show that they're right.", "quantities": [{"quantity": "Mo 3d5/2 binding energy from the Fermi level, in eV", "methods_and_checks": ["Plane-wave PAW DFT in VASP 6.6.1, as the difference of total energies with and without a core hole, corrected on a surface for the hole's periodic images. Each functional takes the same structure, which r²SCAN+rVV10 in our DFT code relaxed, mostly from a learned potential's proposal. Each element's binding energies are tied to one measured line, so the functionals' agreement on their size shows little, and it's their changes between members that test them. The runs have a frozen core, and on our test molecules r²SCAN's 2p shifts of Al, Si, P and S were on average 6 to 7% larger than all-electron PySCF's, by up to 0.6 eV, and some metals' were off by as large a share or more. A small shift whose initial- and final-state parts nearly cancel can be off by a larger one. A member with unlike atoms of an element gives the sort that its note names. Unless the quantity names an element, that atom can be of another element from one member to the next, as the one that binds comes first. Outside metals each face has its own zero, its vacuum level, so a change of binding energy between faces includes that of their potentials, and spectra wouldn't show it as it stands. Members can differ in their site and coverage, and their own records have the known errors."], "members": [{"member": "CO", "note": "", "r²SCAN": 227.96, "RPBE": 227.97, "PBEsol": 227.9}, {"member": "F", "note": "3d5/2 of Mo in F5Mo, bonded to 5 F, and to Cu of the surface; its own record has a doubt; its sort is unchecked against measurements", "r²SCAN": 229.31, "RPBE": 229.36, "PBEsol": 229.43}], "agreement": {"margin": 0.1, "all methods": {"on_each_member's_sign": {"agree": 2, "disagree": 0}, "on_each_pair's_order": {"agree": 1, "disagree": 0}}, "RPBE against r²SCAN": {"on_each_member's_sign": {"agree": 2, "disagree": 0}, "on_each_pair's_order": {"agree": 1, "disagree": 0}, "mean_difference": 0.03, "mean_absolute_difference_as_percent_of_the_mean_size": 0.0, "mean_absolute_difference_in_changes_between_members_as_percent_of_their_mean_size": 3.0}, "PBEsol against r²SCAN": {"on_each_member's_sign": {"agree": 2, "disagree": 0}, "on_each_pair's_order": {"agree": 1, "disagree": 0}, "mean_difference": 0.03, "mean_absolute_difference_as_percent_of_the_mean_size": 0.0, "mean_absolute_difference_in_changes_between_members_as_percent_of_their_mean_size": 13.3}}}, {"quantity": "shift from the substrate's own line, of a surface atom that the species has changed, in eV", "methods_and_checks": ["Plane-wave PAW DFT in VASP 6.6.1, as the difference of total energies with and without a core hole, corrected on a surface for the hole's periodic images. Each functional takes the same structure, which r²SCAN+rVV10 in our DFT code relaxed, mostly from a learned potential's proposal. Each element's binding energies are tied to one measured line, so the functionals' agreement on their size shows little, and it's their changes between members that test them. The runs have a frozen core, and on our test molecules r²SCAN's 2p shifts of Al, Si, P and S were on average 6 to 7% larger than all-electron PySCF's, by up to 0.6 eV, and some metals' were off by as large a share or more. A small shift whose initial- and final-state parts nearly cancel can be off by a larger one. A member with unlike atoms of an element gives the sort that its note names. Unless the quantity names an element, that atom can be of another element from one member to the next, as the one that binds comes first. Outside metals each face has its own zero, its vacuum level, so a change of binding energy between faces includes that of their potentials, and spectra wouldn't show it as it stands. Members can differ in their site and coverage, and their own records have the known errors."], "members": [{"member": "CO", "note": "2p3/2 of surface Cu bonded to 9 Cu, and to C of the species; the mean of 2 at -0.15 and 3 at 0.20 in r²SCAN; its sort is unchecked against measurements", "r²SCAN": 0.06, "RPBE": 0.05, "PBEsol": 0.05}, {"member": "F", "note": "2p3/2 of surface Cu bonded to 9 Cu, and to F of the species; its sort is unchecked against measurements", "r²SCAN": -0.45, "RPBE": -0.45, "PBEsol": -0.45}], "agreement": {"margin": 0.1, "all methods": {"on_each_member's_sign": {"agree": 1, "disagree": 0, "too_close_to_tell": 1}, "on_each_pair's_order": {"agree": 1, "disagree": 0}}, "RPBE against r²SCAN": {"on_each_member's_sign": {"agree": 1, "disagree": 0, "too_close_to_tell": 1}, "on_each_pair's_order": {"agree": 1, "disagree": 0}, "mean_difference": -0.005, "mean_absolute_difference_as_percent_of_the_mean_size": 2.0, "mean_absolute_difference_in_changes_between_members_as_percent_of_their_mean_size": 2.0}, "PBEsol against r²SCAN": {"on_each_member's_sign": {"agree": 1, "disagree": 0, "too_close_to_tell": 1}, "on_each_pair's_order": {"agree": 1, "disagree": 0}, "mean_difference": -0.005, "mean_absolute_difference_as_percent_of_the_mean_size": 2.0, "mean_absolute_difference_in_changes_between_members_as_percent_of_their_mean_size": 2.0}}}]}